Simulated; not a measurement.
{"formula": "Cu3N", "space_group": "Pm-3m", "property": "a calculation that gave no result", "of": "the paramagnet's gap, local moments and mass enhancement, from its d electrons' repulsion", "method": {"name": "DFT+DMFT, starting from the crystal as relaxed in r²SCAN", "program": "Quantum ESPRESSO 7.5", "settings": {"double_counting": "fixed", "bands": "pbesol", "kelvin": 600, "anion_u": true}, "in_general": "Dynamical mean-field theory solves open d shells' density–density repulsion by quantum Monte Carlo, without magnetic order, spin–orbit coupling or correlations between atoms. It starts from DFT, with a fixed U lowering anions' p levels. U is from linear response (±0.5 eV), and J 70% of the atom's. Gaps are mostly within 1 eV of measurement (Fe₂O₃'s is nearly doubled), γ within about threefold. Some Mott insulators stay metallic. This calculation starts from PBEsol's bands. In our tests its gaps on r²SCAN's and PBEsol's bands differed by up to about 0.8 eV, either way. On r²SCAN's its γ was lower in 9 of 10 metals, typically by 15%, and so further below measurement in 8. On r²SCAN's bands over a third of the high-spin oxides of Mn, Fe and Co didn't settle, and so got no values. On PBEsol's, the fluoride MnF₂'s gap is 2 to 4 eV too narrow. Quantum ESPRESSO gives the bands and U. TRIQS gives the orbitals and lattice sums, and w2dynamics the Monte Carlo, which TRIQS repeats. Our own scripts run the loop, fit the self-energy, and derive gaps, masses and γ."}, "notes": ["Its times may leave out other runs that it had begun."], "structure": {"cell": {"a": 3.788}, "sites": [["Cu", "3c", 0, 0.5, 0.5], ["N", "1b", 0.5, 0.5, 0.5]], "relaxed_in": "r²SCAN", "starting_structure": "a measured one from the Crystallography Open Database"}, "notes_on_the_results": {"notes": ["In PBEsol without spin, the d shell of Cu has under 0.25 states in the nearest 1.5 eV of the filled bands or of the empty ones. That is this method's cut-off, so it finds no open shell to correlate."]}, "run_times": {"this_calculation": ["Quantum ESPRESSO, PBEsol ground state with its orbital projections (4 atoms): 5 s on 16 vCPUs (Intel Xeon)."]}}